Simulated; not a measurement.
{"material": "A free film of β (C2/m) Ga2O3 with (-201) faces, 8 layers of cations thick, at its crystal's own lattice, bare", "series": ["A free film of β (C2/m) Ga2O3 with (-201) faces, at its crystal's own lattice, bare. What changes is the thickness."], "method": "Plane-wave PAW DFT in VASP 6.6.1, with static nuclei and a 600 eV cutoff, on a neutral periodic film of Ga16O24 with 14 Å of vacuum and a dipole correction. It was cut from the crystal's r²SCAN+rVV10 structure (indexed on a cell of 12.246, 3.042 and 5.813 Å at 90.0°, 103.8° and 90.0°), with a face of 3.042 × 7.527 Å at 78.3°. Energies are on a 4×2 k-mesh that is shifted off Γ. Levels are on a 6×2 one with Γ, which can miss a band's edge, and so are HSE06's energies, as differences from r²SCAN+rVV10's. One-shot HSE06 is HSE06's energy and levels on r²SCAN+rVV10's orbitals, without self-consistency. There is no vibrational energy, substrate or electrode. The learned potential PET-MAD, with an electrostatic term of ours, relaxed 159 arrangements of a face on 1 cut between the layers of cations, with the inside held, and then 10 whole films. With its steps, r²SCAN+rVV10 relaxed 1 structure. No larger cell was searched, and no other phase unless the film fell into it. Every atom was free, with no symmetry. The other functionals' values are single points on that structure and on its crystal's. By our own marks, a film keeps its phase if at most a twentieth of its middle layers' bonds break, as few are new, and as vectors they lie within 0.35 Å of the crystal's on average. A bond that moves by over 1.2 Å counts as broken.", "known_errors": ["r²SCAN+rVV10's bare surface energies, as means over Wulff shapes, against 17 measured on oxides, nearly all by calorimetry on powders: 28% off on average (our mark is 25%), and 7 are too large in size; the changes between them are 79% off (mark 50%), and 37 of 49 go the right way. This missed our marks. The measurements disagree too: monoclinic ZrO2 has 3.45 J/m² by its heat of solution (Radha et al., 2009), and 1.93 by that of adsorbing water (Drazin and Castro, 2015).", "r²SCAN+rVV10's shifts of the outer atoms, against 18 from diffraction on TiO2, Al2O3, MgO and ZnO: 64% off on average (our mark is 40%), and 12 are too large in size; 16 of 18 have the right sign. This missed our marks.", "The crystals' ionisation energies in HSE06, one-shot or self-consistent, against 9 from photoemission on oxides and GaN: 7% off on average (our mark is 10%), and 3 are too large in size; the changes between them are 71% off (mark 50%), and 24 of 27 go the right way. This missed our marks.", "A search with twice the effort, from another seed, found a lower form, by over 0.02 J/m², in 0 of 40 bare films that keep their phase. The largest gain was 0.00 J/m², or 0% of their mean surface energy.", "The records give the forms so found, but a film with no such start may have missed as much.", "In PBEsol, Quantum ESPRESSO's energies for each area differ from VASP's by 1.1% on average, in 82 of our bare films.", "On average over the 11 of our bare Ga2O3 films that had both, one-shot HSE06 differs from self-consistent HSE06 by 0.3% in the energy for each area, +0.09 eV (+1.2%) in the ionisation energy and +0.02 eV (+0.5%) in the gap."], "thickness_at_the_crystal's_density_nm": 1.88, "r²SCAN+rVV10_phase": "Of the 48 bonds that its middle has as cut, it has broken 0, and it has made 0 new. As vectors they lie 0.05 Å from the crystal's. The coordination there is 4.9. So it keeps its phase.", "energies": {"about": "The film's energy over that of its crystal, for the area of its two faces, so it's their mean.", "surface_energy_J_per_m2": {"r²SCAN+rVV10": 1.296, "r²SCAN": 1.085, "PBEsol": 0.918, "LDA": 1.075, "one-shot HSE06": 0.949, "spread_as_percent_of_the_main_value": 29}, "the_compound's_usual_phase": "β (C2/m)", "the_film's_energy_over_that_phase's_crystal_meV_per_cation": {"r²SCAN+rVV10": 226.8, "r²SCAN": 189.8, "PBEsol": 160.6, "LDA": 188.0, "one-shot HSE06": 166.0}}, "r²SCAN+rVV10_stress": {"about": "The film's stress beyond its crystal's, as the mean of its two faces. It's positive where a face would shrink, and x is along the cell's first axis.", "surface_stress_N_per_m": {"xx": -2.67, "yy": -2.24, "xy": 0.01}}, "levels_eV": {"the_top's_vacuum_over_the_bottom's": {"r²SCAN+rVV10": 0.0, "r²SCAN": 0.0, "PBEsol": 0.0, "LDA": 0.0}, "about_the_edges": "Against the vacuum beside each face. The film's own edges are its last filled and first empty levels, wherever in the film they lie. The crystal's edges are those of the bulk, placed by the mean potential at the middle layers' cations, so they leave out surface states and confinement.", "the_film's_own_edges": {"r²SCAN+rVV10": {"top": {"ionisation_energy": 8.02, "electron_affinity": 5.2}, "bottom": {"ionisation_energy": 8.02, "electron_affinity": 5.2}, "gap": 2.82}, "one-shot HSE06": {"top": {"ionisation_energy": 8.88, "electron_affinity": 4.89}, "bottom": {"ionisation_energy": 8.88, "electron_affinity": 4.89}, "gap": 3.99}}, "the_crystal's_edges": {"r²SCAN+rVV10": {"top": {"ionisation_energy": 8.34, "electron_affinity": 5.4}, "bottom": {"ionisation_energy": 8.35, "electron_affinity": 5.4}, "gap": 2.94}, "one-shot HSE06": {"top": {"ionisation_energy": 9.19, "electron_affinity": 5.07}, "bottom": {"ionisation_energy": 9.19, "electron_affinity": 5.07}, "gap": 4.12}}}, "r²SCAN+rVV10_structure": {"about": "Coordinations are Hoppe's effective ones, with their weighted bond lengths. An anion's charge is Bader's, with its hydrogens'. A face's anions are those down to 1.2 Å under its outer layer of cations.", "space_group_within_0.05_A": "C2/m", "its_cut_leaves_two_like_faces": true, "the_crystal": {"coordination": 4.9, "bond_A": 1.931, "bader_charge_e": 1.96, "anions": ["4 O on 3 cations at 1.89 Å, -1.30 e", "2 O on 4 cations at 2.01 Å, -1.31 e"]}, "layers_of_cations_from_the_top": {"coordination": [4.6, 4.7, 4.9, 4.9, 4.9, 4.9, 4.7, 4.6], "bond_A": [1.915, 1.926, 1.93, 1.93, 1.93, 1.93, 1.926, 1.915], "bader_charge_e": [1.93, 1.93, 1.95, 1.95, 1.95, 1.95, 1.93, 1.93]}, "each_face's_anions_and_any_foreign_ones_inside": {"top": ["3 O on 3 cations at 1.89 Å, -1.26 e", "1 O on 4 cations at 2.04 Å, -1.31 e"], "bottom": ["3 O on 3 cations at 1.89 Å, -1.26 e", "1 O on 4 cations at 2.04 Å, -1.31 e"]}, "cell_A": [[3.042, 0.0, 0.0], [1.521, 7.371, 0.0], [0.0, 0.0, 31.5]], "fractional_positions": {"O": "0.4332 0.1296 0.7775; 0.0925 0.8107 0.7557; 0.7570 0.4814 0.7518; 0.9515 0.0931 0.7057; 0.6332 0.7295 0.6896; 0.2980 0.4002 0.6812; 0.1845 0.6268 0.6112; 0.5128 0.9707 0.6089; 0.8525 0.2909 0.6062; 0.4059 0.1836 0.5421; 0.7438 0.5082 0.5405; 0.0708 0.8538 0.5356; 0.9527 0.0882 0.4644; 0.2798 0.4339 0.4595; 0.6176 0.7584 0.4579; 0.1708 0.6512 0.3938; 0.5108 0.9714 0.3911; 0.8386 0.3152 0.3888; 0.7247 0.5417 0.3189; 0.3893 0.2123 0.3104; 0.0711 0.8488 0.2943; 0.2648 0.4604 0.2482; 0.9297 0.1311 0.2443; 0.5893 0.8121 0.2225", "Ga": "0.8775 0.2409 0.7602; 0.5332 0.9295 0.7337; 0.2007 0.5938 0.7240; 0.8590 0.2783 0.6653; 0.6284 0.7390 0.6315; 0.9708 0.0547 0.5751; 0.2870 0.4219 0.5732; 0.6296 0.7364 0.5170; 0.3939 0.2057 0.4830; 0.7367 0.5201 0.4268; 0.0529 0.8873 0.4249; 0.3946 0.2031 0.3685; 0.1638 0.6637 0.3348; 0.8209 0.3479 0.2761; 0.4890 0.0124 0.2663; 0.1450 0.7008 0.2398"}}, "run_times": ["a crystal's r²SCAN+rVV10 relaxation in VASP, with steps from PET-MAD (10 atoms): 616 s on 16 vCPUs (AMD EPYC).", "a search of the faces with the learned potential PET-MAD, 2 runs (40 atoms): 97 to 126 s each on 16 vCPUs (AMD EPYC).", "a film's r²SCAN+rVV10 relaxation in VASP, with steps from PET-MAD (40 atoms): 1,397 s on 16 vCPUs (AMD EPYC).", "a film's single points in VASP, in r²SCAN+rVV10, r²SCAN, PBEsol and the LDA, with Bader's charges by critic2 (40 atoms): 939 s on 16 vCPUs (AMD EPYC).", "a film's one-shot HSE06 single point in VASP, after one in r²SCAN+rVV10 (40 atoms): 1,507 s on 16 vCPUs (AMD EPYC).", "a crystal's single points in VASP, in r²SCAN+rVV10, r²SCAN, PBEsol and the LDA, with Bader's charges by critic2 (10 atoms): 376 s on 8 vCPUs (Intel Xeon).", "a crystal's one-shot HSE06 single point in VASP, after one in r²SCAN+rVV10, 2 runs (10 atoms): 211 to 464 s each on 16 vCPUs (AMD EPYC, Intel Xeon).", "a crystal's single points in VASP, in r²SCAN+rVV10, r²SCAN, PBEsol and the LDA, with Bader's charges by critic2 (10 atoms): 281 s on 16 vCPUs (Intel Xeon)."]}